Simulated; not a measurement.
{"formula": "Zr4GeP", "space_group": "P4/mcc", "property": "surface energy and work function", "of": {"face": "(1 0 0)", "terminations": ["Zr, with Ge at 1.07 Å beneath it as cut", "Zr, with P at 1.00 Å beneath it as cut"]}, "method": {"name": "r²SCAN on a slab", "program": "dft", "known_error": "In our r²SCAN tests, work functions were 0.2 eV too low on average and up to 0.7 (37 faces of 16 crystals), and five elements' mean surface energies within 21% of measurement; compounds' are untested."}, "notes": ["The surface stress is rough: in our test on one face of a metal, it went from 0.8 to 1.9 N/m with the mesh and the thickness.", "The cut breaks 34.0 Zr–Zr (3.18 to 3.55 Å), 11.3 Zr–Ge (2.85 Å) and 11.3 Zr–P (2.77 Å) bonds per nm², for the two new faces together.", "The slab's two sides differ, so its energy and stress are their means, and any pair of numbers is in the order of the terminations.", "The slab is bare and stoichiometric. A learned potential (PET-OMat) chose its cut and starting positions, from which r²SCAN relaxed it, with its middle held. A reconstruction may have been missed, and no other thickness was tried."], "values": {"mean_surface_energy_J_per_m2": 2.44, "work_function_eV": [2.8, 2.87], "mean_tensile_surface_stress_averaged_over_directions_N_per_m": 0.7, "outer_atoms_move_out_from_slab_middle_A": [{"Zr": -0.18}, {"Zr": -0.12}]}, "structure": {"cell": {"a": 6.541, "c": 5.394}, "sites": [["Zr", "8m", 0.1644, 0.3465, 0], ["Ge", "2a", 0, 0, 0.25], ["P", "2c", 0.5, 0.5, 0.25]], "relaxed_in": "r²SCAN", "starting_structure": "a calculated one from the Alexandria database", "slab": {"atoms": 24, "thickness_A": 13.1, "surface_cell": {"a": 5.39, "b": 6.54, "gamma": 90.0}}}, "ground_state": {"method": "r²SCAN", "program": "dft", "energy_above_hull_meV_per_atom": 16, "magnetic_order": "none"}, "notes_on_the_results": {"notes": ["Another cut of this face gives 2.13 J/m²."]}, "run_times": {"this_property": ["The learned potential PET-OMat, first guess at the structure, which DFT may not use (12 atoms): 9 s on 4 vCPUs (Intel Xeon).", "The learned potential PET-OMat, screening and relaxations of candidate slabs, 3 runs (at most 112 atoms): from 41 s (1 face) to 3.4 min (13 faces) on 16 vCPUs (AMD EPYC), summing to 4.9 min.", "r²SCAN relaxation in a fixed cell, 5 runs (cell with vacuum): from 23 s (24 atoms, 36 k-points, 5 steps) to 2.1 min (60 atoms, 16 k-points, 6 steps) on 16 vCPUs, summing to 4.7 min.", "r²SCAN single point, 9 runs: from 14 s (12 atoms, 1,053 k-points) to 76 s (60 atoms, 36 k-points, cell with vacuum) on 16 vCPUs, summing to 6.2 min.", "Together these used 4.2 vCPU-hours.", "These runs were for 5 cuts of its faces together."]}}